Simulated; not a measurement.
{"formula": "MgCd4S5", "space_group": "R3m", "property": "surface energy and band edges", "of": {"face": "(1 1 -2 0)", "termination": "MgCd4S5, with MgCd4S5 at 2.05 Å beneath it as cut"}, "method": {"name": "r²SCAN+rVV10 on a slab, with HSE06 for the band edges that are marked so", "program": "dft", "known_error": "In our tests on ten faces, ionisation energies were on average 0.4 eV off in HSE06 and 0.8 in r²SCAN, and up to 1.1 and 1.7 too low (MgO), and seven faces' affinities 0.3 and 0.4 eV off on average, and up to 0.9 and 1.2; the surface energy is untested."}, "notes": ["The cut breaks 6.7 Cd–S (2.53 Å) and 1.7 Mg–S (2.48 Å) bonds per nm², for the two new faces together.", "The slab is bare and stoichiometric. A learned potential (PET-OMat) chose its cut and starting positions, from which r²SCAN+rVV10 relaxed it, with its middle held. A reconstruction may have been missed.", "The remaining notes are on the crystal's structure and ground state.", "The gap in r²SCAN+rVV10 is typically 20 to 30% too narrow, by our tests."], "values": {"surface_energy_J_per_m2": 0.62, "ionisation_energy_eV": 6.2, "electron_affinity_eV": 4.43, "ionisation_energy_hse06_eV": 6.56, "electron_affinity_hse06_eV": 4.17, "gap_at_face_eV": 1.77, "tensile_surface_stress_averaged_over_directions_N_per_m": 0.1, "outer_atoms_move_out_from_slab_middle_A": {"S": {"least": -0.05, "greatest": 0.2}, "Cd": -0.42, "Mg": -0.45}}, "structure": {"cell": {"a": 4.108, "c": 50.325}, "sites": [["Mg", "3a", 0, 0, 0], ["Cd", "3a", 0, 0, 0.2], ["Cd", "3a", 0, 0, 0.398], ["Cd", "3a", 0, 0, 0.6008], ["Cd", "3a", 0, 0, 0.7991], ["S", "3a", 0, 0, 0.1497], ["S", "3a", 0, 0, 0.3476], ["S", "3a", 0, 0, 0.5506], ["S", "3a", 0, 0, 0.7488], ["S", "3a", 0, 0, 0.9515]], "relaxed_in": "r²SCAN+rVV10", "starting_structure": "a calculated one from the Alexandria database", "slab": {"atoms": 80, "thickness_A": 16.4, "surface_cell": {"a": 7.12, "b": 16.94, "gamma": 82.0}}}, "ground_state": {"method": "r²SCAN+rVV10", "program": "dft", "energy_above_hull_meV_per_atom": 16, "magnetic_order": "none"}, "run_times": {"this_property": ["The learned potential PET-OMat, first guess at the structure, which DFT may not use (10 atoms): 10 s on 4 vCPUs (AMD EPYC).", "The learned potential PET-OMat, screening and relaxations of candidate slabs, 4 runs (at most 128 atoms): from 37 s (1 face) to 3.7 min (14 faces) on 16 vCPUs (Intel Xeon), summing to 7.0 min.", "r²SCAN+rVV10 relaxation in a fixed cell, 4 runs (cell with vacuum): from 33 s (50 atoms, 3 k-points, 4 steps) to 88 s (80 atoms, 4 k-points, 4 steps) on 16 vCPUs (AMD EPYC), summing to 4.0 min.", "r²SCAN+rVV10 single point, 19 runs: from 15 s (20 atoms, 42 k-points) to 13 min (100 atoms, 28 k-points, cell with vacuum) on 16 vCPUs, summing to 46 min.", "r²SCAN+rVV10 single point, 4 runs (10 atoms): from 16 s to 27 s (both of those: 72 k-points) on 4 vCPUs (AMD EPYC), summing to 85 s.", "r²SCAN+rVV10 single point with band energies, 2 runs (80 atoms, cell with vacuum): 4.0 min (6 k-points, bands at 17 k-points) and 4.6 min (5 k-points, bands at 15 k-points) on 16 vCPUs.", "r²SCAN+rVV10 single point with band energies, 2 runs (10 atoms, bands at 1 k-point): 8 s (25 k-points) and 11 s (49 k-points) on 4 vCPUs (AMD EPYC).", "HSE06 single point (10 atoms, 49 k-points): 24 s on 16 vCPUs (AMD EPYC).", "HSE06 single point, 2 runs (50 atoms, cell with vacuum): 13 min (2 k-points) and 31 min (3 k-points) on 16 vCPUs (AMD EPYC).", "Together these used 30 vCPU-hours.", "These runs were for 6 cuts of its faces together."]}}